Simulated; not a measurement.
{"formula": "Tl2SrO2", "space_group": "R-3m", "property": "relaxed structure and formation energy", "method": {"name": "r²SCAN+rVV10", "program": "our DFT code", "known_error": "On layered crystals in our tests, it missed measured formation enthalpies by 0.08 eV per atom and volumes by 1.9% on average. Its competing phases and elements may have used any of our builds. Put on one zero, their energies agreed within 0.13 meV per atom in nine of ten, but about one magnetic run in fifty ended in another state."}, "notes": ["A learned potential took the relaxation's first steps, and DFT finished it. No distortion of lower symmetry was looked for, except any that an order of spins or orbitals brings, so the crystal may be unstable against one.", "The values with spin–orbit coupling rest on a further run, with no atom moved. All the others leave it out. In our tests on six compounds, our DFT code and VASP differed by 0.01 eV per atom on average in the coupling's effect on the formation energy.", "The hull is built from a list of measured and predicted phases of these elements, in the same method. Most of those were relaxed by a learned potential and then loosely by DFT, which in a few left the potential's cell as it was.", "Without spin–orbit coupling, which lowers free atoms of Tl, Pb, Bi and Po, the cohesive energy is too high.", "The gap in r²SCAN+rVV10 is typically 20 to 30% too narrow, by our tests."], "values": {"formation_energy_eV_per_atom": -1.657, "energy_above_hull_meV_per_atom": 0, "cohesive_energy_eV_per_atom": 4.13, "band_gap_eV": 1.97, "gap_is_direct": false, "least_direct_gap_eV": 2.05, "density_g_per_cm3": 8.56, "volume_Å3_per_atom": 20.5, "magnetic_order": "none", "formation_energy_with_spin_orbit_eV_per_atom": -1.61, "band_gap_with_spin_orbit_eV": 1.89, "least_direct_gap_with_spin_orbit_eV": 1.99, "dimensions_of_bonding": 2, "is_polar": false, "nearest_neighbours_Å": {"Sr–O": 2.52, "Tl–O": 2.58}, "neighbours": {"Tl": "3 O at 2.58 Å [TlO₃ trigonal pyramid]", "Sr": "6 O at 2.52 Å [SrO₆ octahedron]", "O": "3 Sr at 2.52 Å and 3 Tl at 2.58 Å"}, "shortest_distances_of_other_pairs_Å": {"Tl–Tl": 3.6, "Sr–Sr": 3.6, "Tl–Sr": 3.6}, "lowest_mixture_of_other_formulas": [{"formula": "Tl2O", "space_group": "R-3m", "share_of_atoms": 0.6, "formation_energy_eV_per_atom": -0.68, "structure_is_from": "the Materials Project"}, {"formula": "SrO", "space_group": "Fm-3m", "share_of_atoms": 0.4, "formation_energy_eV_per_atom": -3.043, "structure_is_from": "the Materials Project"}], "energy_above_that_mixture_meV_per_atom": -32}, "structure": {"cell": {"a": 3.597, "c": 27.438}, "sites": [["Tl", "6c", 0, 0, 0.2261], ["Sr", "3a", 0, 0, 0], ["O", "6c", 0, 0, 0.3851]], "relaxed_in": "r²SCAN+rVV10", "before_relaxation": {"source": "a calculated one from the Alexandria database", "space_group": "R-3m", "cell": {"a": 3.675, "c": 28.268}, "sites": [["Tl", "6c", 0, 0, 0.2282], ["Sr", "3a", 0, 0, 0], ["O", "6c", 0, 0, 0.3837]]}}, "notes_on_the_results": {"notes": ["Through its 3 O, Tl shares edges with 3 Sr, and corners with 6 Tl (Tl–O–Tl 89°) and 3 Sr. Through its 6 O, Sr shares edges with 6 Tl and 6 Sr, and corners with 6 Tl.", "The strongest bonds, judged by their lengths, form layers, and the shortest contact between those is Tl–Tl at 3.87 Å.", "The formation energy is relative to hcp Tl, fcc Sr (ferromagnetic in r²SCAN+rVV10, unlike the real metal; the moments lower that metal by about 8 meV per Sr atom) and O₂ molecules.", "Another structure of this formula, one from our own calculations in space group P-3m1, lies 1 meV per atom above the crystal, which counts as a tie, and has nearly the same volume.", "The relaxed crystal is itself among the listed phases, one from Alexandria.", "No moments survive from a start with parallel spins.", "The band gap is indirect, from a point near k = (0.42, 0, 1.04) to Γ. The least direct gap lies at Γ. Here k is in the reciprocal axes of the conventional cell."]}, "run_times": {"relaxation_and_ground_state": ["The learned potential PET-MAD, first guess at the structure, which DFT may not use (5 atoms): 11 s on 4 vCPUs (AMD EPYC).", "Our DFT code, r²SCAN+rVV10 single point, 2 runs (5 atoms, 100 k-points): 2 s and 6 s (spin-polarised) on 4 vCPUs (Intel Xeon 6975P-C).", "Our DFT code, r²SCAN+rVV10 relaxation, 2 runs (5 atoms): 6 s (100 k-points, 7 steps) and 11 s (432 k-points, 4 steps) on 4 vCPUs (Intel Xeon 6975P-C).", "Our DFT code, r²SCAN+rVV10 single point with band energies, 3 runs (5 atoms, 100 k-points): from 4 s (bands at 14 k-points) to 7 s (bands at 89 k-points) on 4 vCPUs (Intel Xeon 6975P-C), summing to 16 s.", "Our DFT code, r²SCAN+rVV10+SOC single point with band energies (5 atoms, 100 k-points, bands at 8 k-points): 7 s on 4 vCPUs (Intel Xeon 6975P-C).", "Together these used 3.9 vCPU-minutes."]}}